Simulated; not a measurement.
{"formula": "HfFeRhGa", "space_group": "F-43m", "property": "relaxed structure and formation energy", "method": {"name": "r²SCAN", "program": "dft", "known_error": "On magnetic metals in our tests, it missed measured formation enthalpies by 0.08 eV per atom and volumes by 2% on average. Its competing phases and elements may have used one too. Put on one zero, their energies agreed within 0.13 meV per atom in nine of ten, but about one magnetic run in fifty ended in another state."}, "notes": ["A learned potential took the relaxation's first steps, and DFT finished it. No distortion of lower symmetry was looked for, except any that an order of spins or orbitals brings, so the crystal may be unstable against one.", "The values with spin–orbit coupling rest on a further run, with no atom moved and the spins started along c. All the others leave it out.", "The hull is built from a list of measured and predicted phases of these elements, in the same method. Most of those were relaxed by a learned potential and then loosely by DFT, which in a few left the potential's cell as it was.", "In our tests the cohesive energies of 22 transition metals missed by 0.4 eV per atom on average, and a compound carries its elements' errors in proportion.", "Our list of phases has no other structure of this formula, so none was compared.", "r²SCAN puts the magnetic metals Cr, Fe and Co too low in energy beside many of their compounds, so one that has been made can seem unstable, most of all where that element is among its competing phases. In our tests, the formation energies of CoSb, Co₂P, Zr₂Co, HfCo₂, FeGe, FeSi and Cr₃Si lay about 0.1 to 0.2 eV per atom above measured ones, but those of Pt's alloys with Cr or Fe (CrPt₃, FePt, FePt₃ and Fe₃Pt) lay about as far below.", "r²SCAN can give a metal moments that are too large, or that the real one lacks, and can choose the wrong order."], "values": {"formation_energy_eV_per_atom": -0.548, "energy_above_hull_meV_per_atom": 107, "cohesive_energy_eV_per_atom": 5.37, "band_gap_eV": 0.0, "states_at_fermi_level_per_eV_per_atom": null, "unenhanced_sommerfeld_coefficient_mJ_per_K2_per_mol_of_atoms": null, "density_g_per_cm3": 11.69, "volume_Å3_per_atom": 14.46, "magnetic_order": "antiferromagnetic", "kind_of_order_is_decided_in_this_method": true, "net_moment_μB_per_formula_unit": 0.0, "formation_energy_with_spin_orbit_eV_per_atom": -0.552, "band_gap_with_spin_orbit_eV": 0.0, "states_at_fermi_level_with_spin_orbit_per_eV_per_atom": null, "dimensions_of_bonding": 3, "is_polar": false, "nearest_neighbours_Å": {"Fe–Ga": 2.66, "Hf–Fe": 2.66, "Hf–Rh": 2.66}, "neighbours": {"Hf": "4 Fe at 2.66 Å, 4 Rh at 2.66 Å and 6 Ga at 3.07 Å", "Fe": "4 Ga at 2.66 Å, 4 Hf at 2.66 Å and 6 Rh at 3.07 Å", "Rh": "4 Hf at 2.66 Å, 4 Ga at 2.66 Å and 6 Fe at 3.07 Å", "Ga": "4 Fe at 2.66 Å, 4 Rh at 2.66 Å and 6 Hf at 3.07 Å"}, "lowest_mixture_of_other_formulas": [{"formula": "HfRhGa", "space_group": "P-62m", "share_of_atoms": 0.75, "formation_energy_eV_per_atom": -0.873, "structure_is_from": "the Materials Project"}, {"formula": "Fe", "share_of_atoms": 0.25}], "energy_above_that_mixture_meV_per_atom": 107}, "structure": {"cell": {"a": 6.139}, "sites": [["Hf", "4a", 0, 0, 0], ["Fe", "4c", 0.25, 0.25, 0.25], ["Rh", "4d", 0.75, 0.75, 0.75], ["Ga", "4b", 0.5, 0.5, 0.5]], "relaxed_in": "r²SCAN", "before_relaxation": {"source": "a calculated one from the Open Quantum Materials Database", "space_group": "F-43m", "cell": {"a": 6.157}, "sites": [["Hf", "4a", 0, 0, 0], ["Fe", "4c", 0.25, 0.25, 0.25], ["Rh", "4d", 0.75, 0.75, 0.75], ["Ga", "4b", 0.5, 0.5, 0.5]]}}, "notes_on_the_results": {"notes": ["The formation energy is relative to hcp Hf, ferromagnetic bcc Fe, fcc Rh and α-Ga.", "It has no gap, as the valence and conduction bands overlap, by at least 0.22 eV.", "With spin–orbit coupling it has no gap, as the valence and conduction bands overlap by at least 0.25 eV. Without it there is none, as they overlap by at least 0.22 eV. The two overlaps come from different k-points, so a change in them needn't all be the coupling's.", "No value is given for the states at the Fermi level or the Sommerfeld coefficient, since the states vary too steeply with energy there for an average to describe them."]}, "run_times": {"relaxation_and_ground_state": ["The learned potential PET-OMat, first guess at the structure, which DFT may not use (4 atoms): 8 s on 4 vCPUs (AMD EPYC).", "r²SCAN single point, 5 runs: from 6 s (4 atoms, 9×9×9 k-mesh, light settings) to 37 s (8 atoms, 432 k-points, spin-polarised, light settings) on 4 vCPUs (AMD EPYC), summing to 75 s.", "r²SCAN single point (8 atoms, 864 k-points, spin-polarised): 16 s on 16 vCPUs (AMD EPYC).", "r²SCAN relaxation, 7 runs (4 atoms): from 14 s (9×9×9 k-mesh, spin-polarised, 4 steps) to 29 s (8×8×8 k-mesh, spin-polarised, 7 steps) on 4 vCPUs (AMD EPYC), summing to 2.5 min.", "r²SCAN relaxation (8 atoms, 256 k-points, spin-polarised, 6 steps): 16 s on 16 vCPUs (AMD EPYC).", "r²SCAN single point, 3 runs (spin-polarised, light settings): from 14 s (4 atoms, 9×9×9 k-mesh) to 74 s (8 atoms, 432 k-points) on 4 vCPUs (AMD EPYC), summing to 1.8 min.", "r²SCAN relaxation, with its SCF unconverged, 2 runs (8 atoms, 256 k-points, spin-polarised, 1 step): 68 to 71 s each on 16 vCPUs (AMD EPYC).", "r²SCAN relaxation, 2 runs (8 atoms, 256 k-points, spin-polarised, 10 steps): 6.8 to 6.9 min each on 16 vCPUs (AMD EPYC).", "r²SCAN single point with band energies, 4 runs (8 atoms, 864 k-points, spin-polarised): from 24 s (bands at 11 k-points) to 98 s (bands at 663 k-points) on 16 vCPUs (AMD EPYC), summing to 3.0 min.", "r²SCAN single point with density of states (8 atoms, 196 k-points, 1,568-point k-mesh for the density of states, spin-polarised): 16 s on 16 vCPUs (AMD EPYC).", "r²SCAN+SOC single point with density of states (8 atoms, 196 k-points, 1,568-point k-mesh for the density of states): 4.2 min on 16 vCPUs (AMD EPYC).", "r²SCAN+SOC single point with band energies (8 atoms, 196 k-points, bands at 12 k-points): 1.8 min on 16 vCPUs (AMD EPYC).", "Together these used 7.2 vCPU-hours."]}}